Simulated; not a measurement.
{"material": "amorphous Hf₀.₈Si₀.₂O₁.₄₅N₀.₃₆ on monolayer MoTe₂", "family": "amorphous insulators on monolayer channels", "design": {"channel": "MoTe2", "host": "Hf", "guest": "Si", "share": 0.2, "nitrogen": 0.2}, "what": "one cell of amorphous Hf₀.₈Si₀.₂O₁.₄₅N₀.₃₆", "formula": "Hf28N12O52Si7", "method": "Quenched from the melt with the learned potential PET-MAD, which also gave the vibrations, and relaxed with its cell in r²SCAN (our DFT code). The gap with vibrations is from one snapshot, so its difference from the gap at rest is noisy. A gap is at Γ. It passes over one filled level for every 20 anions, and up to as many empty ones that are spread over fewer than ten atoms. The optical permittivity is from r²SCAN in VASP.", "check_against_measurements": {"summary": "This method failed its check, against 20 barriers for holes by photoemission on MoS₂ and WS₂ of one or more layers. A change of insulator was 1.31 eV off (root mean square), where 0.5 was allowed and predicting no change gives 1.28. The values were 1.0 eV off, and the worst, one each of TiO₂ and ZnO, 2.5 eV. Three changes of channel on silica were 0.95 eV off, against 0.57. Six conduction edges by internal photoemission were from 0.4 eV too low to 1.4 eV too high. These figures are from before hydrogen was tethered to the anions in the melt. The channel's gap, which the barrier for electrons subtracts, is unchecked, as are the density, the permittivity and the bonds.", "properties": {}}, "caveats": ["By our own rule, a cell is partly crystallised if its cations' strongest Bragg peak is over half a perfect crystal's. Glassy ones have 0.15 to 0.4 of it, and some lie between.", "The hybrid's gaps of these glasses can miss those of real films by about 2 eV either way. Silica's is 9.9 eV against a measured 8.9 (Afanas'ev and Stesmans, 2000)."], "quench_ps": 13.8, "partly_crystallised": false, "density_g_cm3": 7.809, "optical_permittivity_zz": 4.243, "gap_ev": {"r2scan": 3.618, "hse06": 4.516, "dielectric_dependent_pbe0": 5.141, "dielectric_dependent_pbe0_with_vibrations": 5.066}, "cations": {"Hf": {"anions_around": 6.0, "median_bond_angstrom": 2.132}, "Si": {"anions_around": 4.0, "median_bond_angstrom": 1.663}}, "largest_force_left_ev_angstrom": 0.053, "structure_from_learned_potential": {"lattice_angstrom": [[11.035, 0.0, 0.0], [0.0, 11.035, 0.0], [0.0, 0.0, 11.035]], "sites_fractional": [["Si", 0.0945, 0.7832, 0.3754], ["O", 0.7174, 0.0728, 0.1896], ["O", 0.4994, 0.2753, 0.7351], ["Hf", 0.3235, 0.6348, 0.7777], ["Hf", 0.6309, 0.5352, 0.422], ["O", 0.8999, 0.556, 0.1148], ["Si", 0.8794, 0.4538, 0.5625], ["Hf", 0.0573, 0.2105, 0.207], ["O", 0.7468, 0.5239, 0.5761], ["O", 0.99, 0.8279, 0.7137], ["Hf", 0.6031, 0.786, 0.204], ["N", 0.601, 0.2723, 0.102], ["O", 0.78, 0.7985, 0.8785], ["Hf", 0.4246, 0.1533, 0.4679], ["O", 0.4961, 0.2213, 0.3212], ["O", 0.2408, 0.8192, 0.387], ["O", 0.0068, 0.8939, 0.3399], ["Si", 0.5192, 0.6136, 0.027], ["O", 0.6066, 0.8951, 0.0268], ["O", 0.3219, 0.3016, 0.5157], ["Hf", 0.3223, 0.967, 0.2377], ["Hf", 0.5523, 0.0829, 0.7319], ["O", 0.9217, 0.483, 0.425], ["N", 0.187, 0.4824, 0.4568], ["O", 0.3747, 0.1046, 0.6539], ["N", 0.8315, 0.3098, 0.5903], ["N", 0.3018, 0.037, 0.413], ["O", 0.1128, 0.4416, 0.8791], ["Hf", 0.5735, 0.0673, 0.0791], ["O", 0.9987, 0.8296, 0.0195], ["Hf", 0.7446, 0.2573, 0.2243], ["O", 0.646, 0.435, 0.8404], ["Hf", 0.3624, 0.506, 0.5246], ["O", 0.5906, 0.1066, 0.5377], ["Hf", 0.2559, 0.1572, 0.0121], ["Hf", 0.0654, 0.503, 0.3191], ["Hf", 0.0107, 0.0271, 0.9981], ["Si", 0.1045, 0.7714, 0.643], ["O", 0.8435, 0.1662, 0.3585], ["Hf", 0.6148, 0.8616, 0.5067], ["O", 0.1003, 0.2823, 0.3738], ["N", 0.2149, 0.8822, 0.6249], ["Si", 0.2973, 0.9067, 0.4975], ["Hf", 0.5925, 0.8253, 0.8594], ["Hf", 0.537, 0.3282, 0.9328], ["Hf", 0.7772, 0.1336, 0.5225], ["O", 0.9484, 0.592, 0.8957], ["O", 0.8993, 0.0577, 0.6241], ["O", 0.6713, 0.4094, 0.3007], ["O", 0.793, 0.8185, 0.1796], ["O", 0.1303, 0.2825, 0.6278], ["N", 0.459, 0.4734, 0.0424], ["N", 0.897, 0.0578, 0.8657], ["N", 0.6278, 0.7167, 0.3854], ["O", 0.7176, 0.1833, 0.724], ["O", 0.3891, 0.6587, 0.6129], ["Hf", 0.6579, 0.3697, 0.6783], ["Hf", 0.8504, 0.9625, 0.2787], ["O", 0.464, 0.6976, 0.1341], ["O", 0.4532, 0.5012, 0.3552], ["Hf", 0.4777, 0.3683, 0.217], ["O", 0.8766, 0.3333, 0.8813], ["N", 0.6663, 0.9017, 0.687], ["O", 0.5386, 0.4395, 0.5566], ["O", 0.1927, 0.09, 0.1864], ["O", 0.341, 0.3057, 0.913], ["O", 0.2508, 0.6118, 0.9784], ["O", 0.6646, 0.6489, 0.0507], ["O", 0.3947, 0.0613, 0.0907], ["O", 0.1147, 0.435, 0.148], ["O", 0.2478, 0.8317, 0.1518], ["O", 0.1834, 0.9756, 0.9563], ["O", 0.2796, 0.7998, 0.8547], ["O", 0.3184, 0.3073, 0.1462], ["O", 0.9531, 0.0644, 0.1654], ["O", 0.3242, 0.457, 0.711], ["O", 0.8994, 0.3148, 0.1598], ["Hf", 0.1784, 0.7813, 0.0044], ["Hf", 0.8479, 0.9209, 0.751], ["O", 0.4419, 0.8851, 0.5211], ["N", 0.0826, 0.2202, 0.0221], ["O", 0.75, 0.9581, 0.4317], ["N", 0.1423, 0.6471, 0.7299], ["Hf", 0.2868, 0.9679, 0.7799], ["O", 0.5091, 0.9317, 0.2525], ["Hf", 0.8506, 0.7047, 0.0283], ["Hf", 0.9015, 0.212, 0.757], ["Si", 0.1695, 0.3325, 0.4941], ["Hf", 0.3011, 0.2708, 0.722], ["N", 0.4625, 0.949, 0.8202], ["O", 0.2241, 0.1398, 0.8226], ["O", 0.9682, 0.4907, 0.6741], ["O", 0.4944, 0.6671, 0.8852], ["Hf", 0.2595, 0.4385, 0.0226], ["O", 0.0587, 0.7306, 0.5083], ["O", 0.0828, 0.6735, 0.2794], ["Si", 0.0432, 0.5468, 0.7892], ["Hf", 0.9657, 0.4189, 0.0118], ["O", 0.5742, 0.1409, 0.9117]]}, "structure_after_r2scan": {"lattice_angstrom": [[10.88, -0.004, -0.236], [-0.004, 11.383, 0.034], [-0.236, 0.034, 10.641]], "sites_fractional": [["Si", 0.0861, 0.7937, 0.3779], ["O", 0.6958, 0.0685, 0.1925], ["O", 0.5039, 0.2792, 0.7308], ["Hf", 0.3373, 0.6314, 0.7663], ["Hf", 0.6361, 0.5371, 0.4263], ["O", 0.9067, 0.5465, 0.1347], ["Si", 0.8887, 0.4515, 0.5575], ["Hf", 0.0299, 0.191, 0.2093], ["O", 0.7547, 0.515, 0.5857], ["O", 0.9574, 0.8133, 0.6974], ["Hf", 0.6026, 0.7774, 0.2106], ["N", 0.5878, 0.2644, 0.1044], ["O", 0.7654, 0.8041, 0.8948], ["Hf", 0.4202, 0.1581, 0.4683], ["O", 0.5171, 0.235, 0.3412], ["O", 0.2338, 0.8301, 0.385], ["O", 0.0013, 0.9068, 0.3512], ["Si", 0.5281, 0.6062, 0.0247], ["O", 0.5934, 0.8888, 0.0482], ["O", 0.3164, 0.3019, 0.5151], ["Hf", 0.3222, 0.9554, 0.2363], ["Hf", 0.562, 0.0922, 0.736], ["O", 0.909, 0.4904, 0.4135], ["N", 0.1737, 0.4686, 0.4375], ["O", 0.3709, 0.1115, 0.6591], ["N", 0.848, 0.3083, 0.5827], ["N", 0.298, 0.0394, 0.407], ["O", 0.118, 0.4531, 0.8769], ["Hf", 0.5673, 0.0689, 0.0517], ["O", 0.0103, 0.8022, 0.0123], ["Hf", 0.7306, 0.2533, 0.2293], ["O", 0.6639, 0.4304, 0.846], ["Hf", 0.3548, 0.4989, 0.51], ["O", 0.5829, 0.0927, 0.5338], ["Hf", 0.2537, 0.1777, 0.0291], ["Hf", 0.0432, 0.5309, 0.296], ["Hf", 0.021, 0.9796, 0.0066], ["Si", 0.0918, 0.7814, 0.6493], ["O", 0.853, 0.1556, 0.3513], ["Hf", 0.5909, 0.8715, 0.4945], ["O", 0.103, 0.2483, 0.3709], ["N", 0.1912, 0.8983, 0.629], ["Si", 0.2823, 0.9177, 0.5036], ["Hf", 0.5685, 0.8366, 0.8664], ["Hf", 0.5431, 0.3332, 0.9296], ["Hf", 0.7741, 0.1299, 0.5188], ["O", 0.9384, 0.5842, 0.8975], ["O", 0.8966, 0.0511, 0.6219], ["O", 0.6731, 0.4129, 0.2985], ["O", 0.7958, 0.8116, 0.1848], ["O", 0.124, 0.2803, 0.6275], ["N", 0.4704, 0.4706, 0.0443], ["N", 0.9189, 0.0477, 0.8669], ["N", 0.6298, 0.716, 0.4012], ["O", 0.7288, 0.1843, 0.707], ["O", 0.3693, 0.6537, 0.5883], ["Hf", 0.672, 0.3683, 0.6782], ["Hf", 0.8374, 0.962, 0.2783], ["O", 0.4665, 0.6913, 0.1273], ["O", 0.4538, 0.5079, 0.3489], ["Hf", 0.4823, 0.3733, 0.2213], ["O", 0.8971, 0.3235, 0.8683], ["N", 0.647, 0.9134, 0.6989], ["O", 0.5406, 0.445, 0.5597], ["O", 0.1626, 0.0614, 0.148], ["O", 0.3462, 0.3087, 0.9141], ["O", 0.2804, 0.6091, 0.9612], ["O", 0.6729, 0.6377, 0.0662], ["O", 0.3959, 0.0724, 0.115], ["O", 0.1304, 0.4809, 0.1402], ["O", 0.2568, 0.8255, 0.1333], ["O", 0.1783, 0.9422, 0.9196], ["O", 0.3429, 0.8038, 0.8404], ["O", 0.3215, 0.3109, 0.1541], ["O", 0.93, 0.0506, 0.1465], ["O", 0.3228, 0.4586, 0.7089], ["O", 0.8866, 0.3051, 0.1526], ["Hf", 0.2011, 0.768, 0.9735], ["Hf", 0.8359, 0.9179, 0.7576], ["O", 0.4211, 0.8891, 0.5583], ["N", 0.0985, 0.2685, 0.0501], ["O", 0.7423, 0.9575, 0.4358], ["N", 0.1409, 0.6749, 0.7606], ["Hf", 0.2946, 0.9784, 0.7819], ["O", 0.4994, 0.9016, 0.2999], ["Hf", 0.8517, 0.6939, 0.0352], ["Hf", 0.9269, 0.2007, 0.7495], ["Si", 0.1606, 0.3263, 0.484], ["Hf", 0.2988, 0.2737, 0.7253], ["N", 0.4713, 0.9944, 0.8645], ["O", 0.2202, 0.1435, 0.8359], ["O", 0.9862, 0.5046, 0.663], ["O", 0.513, 0.6543, 0.8754], ["Hf", 0.2612, 0.4445, 0.0216], ["O", 0.0642, 0.7259, 0.5094], ["O", 0.0668, 0.6969, 0.2707], ["Si", 0.0436, 0.5583, 0.7932], ["Hf", 0.9708, 0.4119, 0.0138], ["O", 0.6218, 0.1632, 0.906]]}, "run_times": ["r²SCAN and HSE06 on the channel in our DFT code, 2 runs (3 to 12 atoms): 17 to 235 s each on 16 vCPUs (AMD EPYC, Intel Xeon).", "melt, quench and vibrations of the glass with PET-MAD, 6 runs (99 atoms): 924 to 2,653 s each on 4 vCPUs (AMD EPYC, Intel Xeon).", "r²SCAN relaxation of the glass in our DFT code, 6 runs (99 atoms): 152 to 981 s each on 16 vCPUs (AMD EPYC, Intel Xeon).", "levels of the glass in our DFT code, once with HSE06 and twice with dielectric-dependent PBE0, 6 runs (99 atoms): 371 to 793 s each on 16 vCPUs (AMD EPYC, Intel Xeon).", "melt and quench of the film with PET-MAD, 16 runs (153 atoms): 933 to 1,965 s each on 4 vCPUs (AMD EPYC, Intel Xeon).", "relaxation of the sheet on the film with PET-MAD and D3, 16 runs (189 atoms): 370 to 1,001 s each on 4 vCPUs (AMD EPYC, Intel Xeon).", "r²SCAN+rVV10 relaxation of the stack in our DFT code, 16 runs (189 atoms): 131 to 478 s each on 16 vCPUs (AMD EPYC, Intel Xeon)."]}